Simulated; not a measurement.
{"formula": "Sc6NiSi2", "space_group": "P-62m", "property": "electric field gradients and quadrupole couplings", "method": {"name": "r²SCAN", "program": "our DFT code", "known_error": "In our tests on 74 crystals, none a known magnet or with a U, 83 quadrupole couplings lay typically 10% from the measured ones, but small ones can be far off, and in four salts with nearly degenerate d orbitals Fe's Mössbauer splittings were mostly 1.6 to 3 times too large."}, "notes": ["The gradients are for atoms at rest. Vzz is the tensor's principal value of largest size. A coupling is the size of eQVzz/h, for the isotope's tabulated quadrupole moment Q (Stone, IAEA, INDC(NDS)-0833, 2021). A site's number counts its element's sites in the structure's order.", "The gradient at Ni is less sure than the known error says. In our repeats of gradients over 0.3 × 10²¹ V/m² that passed our other checks, our DFT code's and VASP's sizes differed by over a quarter at 17 of 48 sites of Ni and 12 of 44 of Ir, against 4% of all others.", "The gradients are those of the magnetic state, whose order, uneven filling of the orbitals or slight distortion can give a site a gradient or an asymmetry that the structure's symmetry forbids. Where it makes a site's atoms differ, the largest is given. An NQR line leaves out the hyperfine field of that order, which would split it.", "The remaining notes are on the crystal's structure and ground state.", "r²SCAN can give a metal moments that are too large, or that the real one lacks, and can choose the wrong order."], "caution": "Some of these results are doubtful; see the notes after them.", "structure": {"cell": {"a": 7.418, "c": 3.741}, "sites": [["Sc", "3f", 0.4073, 0, 0], ["Sc", "3g", 0.7493, 0, 0.5], ["Ni", "1a", 0, 0, 0], ["Si", "2d", "1/3", "2/3", 0.5]], "relaxed_in": "r²SCAN", "starting_structure": "a calculated one from the Open Quantum Materials Database"}, "values": {"sites": {"Sc1": {"Vzz_1e21_V_per_m2": -0.4, "asymmetry": 0.57, "Vzz_axis": "along c", "isotope": "45Sc", "quadrupole_coupling_size_MHz": 2.14, "highest_NQR_line_MHz": 0.443}, "Sc2": {"Vzz_1e21_V_per_m2": -0.82, "asymmetry": 0.46, "Vzz_axis": "at right angles to c", "isotope": "45Sc", "quadrupole_coupling_size_MHz": 4.36, "highest_NQR_line_MHz": 0.915}, "Ni": {"Vzz_1e21_V_per_m2": 6.22, "asymmetry": 0.0, "isotope": "61Ni", "quadrupole_coupling_size_MHz": 24.4, "highest_NQR_line_MHz": 12.2}, "Si": {"Vzz_1e21_V_per_m2": 1.92, "asymmetry": 0.0}}}, "ground_state": {"method": "r²SCAN", "program": "our DFT code", "energy_above_hull_meV_per_atom": 50, "magnetic_order": "ferromagnetic"}, "notes_on_the_results": {"notes": ["At Ni and Si, a coarser mesh of k-points may change the gradient by up to a quarter, or by 0.04 × 10²¹ V/m² where it is small."]}, "run_times": {"this_property": ["Our DFT code, r²SCAN single point with electric field gradients, 2 runs (9 atoms, spin-polarised): 50 s (1,377 k-points) and 61 s (2,662 k-points) on 16 vCPUs (AMD EPYC)."]}}